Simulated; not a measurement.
{"series": "Core levels of the products of the adsorption of compounds of Mo on bare C54-TiSi₂(001)", "what_changes": "the ligands", "about": "These values are gathered from the members' own records, and the series may have further members that aren't given here. A pair of members is compared in the methods that have both. The methods disagree on it if two put it in opposite orders, each by more than any stated margin, and it's otherwise too close to tell if one is within that margin. Signs are counted likewise. A percentage is null where the mean size is within the margin. Agreement between methods doesn't show that they're right.", "quantities": [{"quantity": "Mo 3d5/2 binding energy from the Fermi level, in eV", "methods_and_checks": ["Plane-wave PAW DFT in VASP 6.6.1, as the difference of total energies with and without a core hole, corrected on a surface for the hole's periodic images. Each functional takes the same structure, which r²SCAN+rVV10 in our DFT code relaxed, mostly from a learned potential's proposal. Each element's binding energies are tied to one measured line, so the functionals' agreement on their size shows little, and it's their changes between members that test them. The runs have a frozen core, and on our test molecules r²SCAN's 2p shifts of Al, Si, P and S were on average 6 to 7% larger than all-electron PySCF's, by up to 0.6 eV, and some metals' were off by as large a share or more. A small shift whose initial- and final-state parts nearly cancel can be off by a larger one. A member with unlike atoms of an element gives the sort that its note names. Unless the quantity names an element, that atom can be of another element from one member to the next, as the one that binds comes first. Outside metals each face has its own zero, its vacuum level, so a change of binding energy between faces includes that of their potentials, and spectra wouldn't show it as it stands. Members can differ in their site and coverage, and their own records have the known errors."], "members": [{"member": "MoO2Cl2", "note": "3d5/2 of Mo in ClMoO2, bonded to 2 O and Cl, and to 2 Si and Ti of the surface; its sort is unchecked against measurements", "r²SCAN": 228.61, "RPBE": 228.51, "PBEsol": 228.48}, {"member": "MoOCl4", "note": "3d5/2 of Mo in Cl2MoO, bonded to O and 2 Cl, and to 2 Si and 2 Ti of the surface; its sort is unchecked against measurements", "r²SCAN": 227.66, "RPBE": 227.62, "PBEsol": 227.62}, {"member": "MoCl5", "note": "3d5/2 of Mo in Cl3Mo, bonded to 3 Cl, and to 2 Si and 2 Ti of the surface; its own record has a doubt; its sort is unchecked against measurements", "r²SCAN": 227.76, "RPBE": 227.71, "PBEsol": 227.69}, {"member": "MoF6", "note": "3d5/2 of Mo in F4Mo, bonded to 4 F, and to 2 Si of the surface; its sort is unchecked against measurements", "r²SCAN": 229.07, "RPBE": 229.01, "PBEsol": 229.01}, {"member": "Mo(CO)6", "note": "", "r²SCAN": 228.27, "RPBE": 228.24, "PBEsol": 228.18}], "agreement": {"margin": 0.1, "all methods": {"on_each_member's_sign": {"agree": 5, "disagree": 0}, "on_each_pair's_order": {"agree": 9, "disagree": 0, "too_close_to_tell": 1}}, "RPBE against r²SCAN": {"on_each_member's_sign": {"agree": 5, "disagree": 0}, "on_each_pair's_order": {"agree": 9, "disagree": 0, "too_close_to_tell": 1}, "mean_difference": -0.056, "mean_absolute_difference_as_percent_of_the_mean_size": 0.0, "mean_absolute_difference_in_changes_between_members_as_percent_of_their_mean_size": 4.4}, "PBEsol against r²SCAN": {"on_each_member's_sign": {"agree": 5, "disagree": 0}, "on_each_pair's_order": {"agree": 9, "disagree": 0, "too_close_to_tell": 1}, "mean_difference": -0.078, "mean_absolute_difference_as_percent_of_the_mean_size": 0.0, "mean_absolute_difference_in_changes_between_members_as_percent_of_their_mean_size": 5.7}}}, {"quantity": "shift of the named atom's line from the free molecule's, in eV", "methods_and_checks": ["Plane-wave PAW DFT in VASP 6.6.1, as the difference of total energies with and without a core hole, corrected on a surface for the hole's periodic images. Each functional takes the same structure, which r²SCAN+rVV10 in our DFT code relaxed, mostly from a learned potential's proposal. Each element's binding energies are tied to one measured line, so the functionals' agreement on their size shows little, and it's their changes between members that test them. The runs have a frozen core, and on our test molecules r²SCAN's 2p shifts of Al, Si, P and S were on average 6 to 7% larger than all-electron PySCF's, by up to 0.6 eV, and some metals' were off by as large a share or more. A small shift whose initial- and final-state parts nearly cancel can be off by a larger one. A member with unlike atoms of an element gives the sort that its note names. Unless the quantity names an element, that atom can be of another element from one member to the next, as the one that binds comes first. Outside metals each face has its own zero, its vacuum level, so a change of binding energy between faces includes that of their potentials, and spectra wouldn't show it as it stands. Members can differ in their site and coverage, and their own records have the known errors."], "members": [{"member": "MoO2Cl2", "note": "3d5/2 of Mo in ClMoO2, bonded to 2 O and Cl, and to 2 Si and Ti of the surface; counted from free MoO2Cl2's Mo bonded to 2 O and 2 Cl; its sort is unchecked against measurements", "r²SCAN": -7.24, "RPBE": -6.98, "PBEsol": -6.82}, {"member": "MoOCl4", "note": "3d5/2 of Mo in Cl2MoO, bonded to O and 2 Cl, and to 2 Si and 2 Ti of the surface; counted from free MoOCl4's Mo bonded to O and 4 Cl; its sort is unchecked against measurements", "r²SCAN": -8.65, "RPBE": -8.27, "PBEsol": -8.07}, {"member": "MoF6", "note": "3d5/2 of Mo in F4Mo, bonded to 4 F, and to 2 Si of the surface; counted from free MoF6's Mo bonded to 6 F; its sort is unchecked against measurements", "r²SCAN": -10.84, "RPBE": -10.25, "PBEsol": -10.06}, {"member": "Mo(CO)6", "note": "", "r²SCAN": -2.82, "RPBE": -2.81, "PBEsol": -2.77}], "agreement": {"margin": 0.1, "all methods": {"on_each_member's_sign": {"agree": 4, "disagree": 0}, "on_each_pair's_order": {"agree": 6, "disagree": 0}}, "RPBE against r²SCAN": {"on_each_member's_sign": {"agree": 4, "disagree": 0}, "on_each_pair's_order": {"agree": 6, "disagree": 0}, "mean_difference": 0.31, "mean_absolute_difference_as_percent_of_the_mean_size": 4.2, "mean_absolute_difference_in_changes_between_members_as_percent_of_their_mean_size": 7.3}, "PBEsol against r²SCAN": {"on_each_member's_sign": {"agree": 4, "disagree": 0}, "on_each_pair's_order": {"agree": 6, "disagree": 0}, "mean_difference": 0.457, "mean_absolute_difference_as_percent_of_the_mean_size": 6.2, "mean_absolute_difference_in_changes_between_members_as_percent_of_their_mean_size": 9.2}}}, {"quantity": "Cl 2p3/2 binding energy from the Fermi level, in eV", "methods_and_checks": ["Plane-wave PAW DFT in VASP 6.6.1, as the difference of total energies with and without a core hole, corrected on a surface for the hole's periodic images. Each functional takes the same structure, which r²SCAN+rVV10 in our DFT code relaxed, mostly from a learned potential's proposal. Each element's binding energies are tied to one measured line, so the functionals' agreement on their size shows little, and it's their changes between members that test them. The runs have a frozen core, and on our test molecules r²SCAN's 2p shifts of Al, Si, P and S were on average 6 to 7% larger than all-electron PySCF's, by up to 0.6 eV, and some metals' were off by as large a share or more. A small shift whose initial- and final-state parts nearly cancel can be off by a larger one. A member with unlike atoms of an element gives the sort that its note names. Unless the quantity names an element, that atom can be of another element from one member to the next, as the one that binds comes first. Outside metals each face has its own zero, its vacuum level, so a change of binding energy between faces includes that of their potentials, and spectra wouldn't show it as it stands. Members can differ in their site and coverage, and their own records have the known errors."], "members": [{"member": "MoO2Cl2", "note": "2p3/2 of Cl, bonded to Ti of the surface; its sort is unchecked against measurements", "r²SCAN": 198.08, "RPBE": 198.09, "PBEsol": 198.13}, {"member": "MoOCl4", "note": "2p3/2 of Cl, bonded to Ti of the surface; its sort is unchecked against measurements", "r²SCAN": 197.92, "RPBE": 197.95, "PBEsol": 198.0}, {"member": "MoCl5", "note": "2p3/2 of Cl, bonded to Ti of the surface; its sort is unchecked against measurements", "r²SCAN": 197.89, "RPBE": 197.92, "PBEsol": 197.96}], "agreement": {"margin": 0.1, "all methods": {"on_each_member's_sign": {"agree": 3, "disagree": 0}, "on_each_pair's_order": {"agree": 2, "disagree": 0, "too_close_to_tell": 1}}, "RPBE against r²SCAN": {"on_each_member's_sign": {"agree": 3, "disagree": 0}, "on_each_pair's_order": {"agree": 2, "disagree": 0, "too_close_to_tell": 1}, "mean_difference": 0.0233, "mean_absolute_difference_as_percent_of_the_mean_size": 0.0, "mean_absolute_difference_in_changes_between_members_as_percent_of_their_mean_size": 10.5}, "PBEsol against r²SCAN": {"on_each_member's_sign": {"agree": 3, "disagree": 0}, "on_each_pair's_order": {"agree": 2, "disagree": 0, "too_close_to_tell": 1}, "mean_difference": 0.0667, "mean_absolute_difference_as_percent_of_the_mean_size": 0.0, "mean_absolute_difference_in_changes_between_members_as_percent_of_their_mean_size": 15.8}}}, {"quantity": "O 1s binding energy from the Fermi level, in eV", "methods_and_checks": ["Plane-wave PAW DFT in VASP 6.6.1, as the difference of total energies with and without a core hole, corrected on a surface for the hole's periodic images. Each functional takes the same structure, which r²SCAN+rVV10 in our DFT code relaxed, mostly from a learned potential's proposal. Each element's binding energies are tied to one measured line, so the functionals' agreement on their size shows little, and it's their changes between members that test them. The runs have a frozen core, and on our test molecules r²SCAN's 2p shifts of Al, Si, P and S were on average 6 to 7% larger than all-electron PySCF's, by up to 0.6 eV, and some metals' were off by as large a share or more. A small shift whose initial- and final-state parts nearly cancel can be off by a larger one. A member with unlike atoms of an element gives the sort that its note names. Unless the quantity names an element, that atom can be of another element from one member to the next, as the one that binds comes first. Outside metals each face has its own zero, its vacuum level, so a change of binding energy between faces includes that of their potentials, and spectra wouldn't show it as it stands. Members can differ in their site and coverage, and their own records have the known errors."], "members": [{"member": "MoO2Cl2", "note": "1s of O in ClMoO2, bonded to Mo, and to Si and Ti of the surface; its sort is unchecked against measurements", "r²SCAN": 530.52, "RPBE": 530.51, "PBEsol": 530.71}, {"member": "MoOCl4", "note": "1s of O in Cl2MoO, bonded to Mo, and to Si and Ti of the surface; its sort is unchecked against measurements", "r²SCAN": 530.19, "RPBE": 530.23, "PBEsol": 530.45}, {"member": "Mo(CO)6", "note": "1s of O, bonded to 2 Si and Ti of the surface; its sort is unchecked against measurements", "r²SCAN": 531.48, "RPBE": 531.36, "PBEsol": 531.55}], "agreement": {"margin": 0.1, "all methods": {"on_each_member's_sign": {"agree": 3, "disagree": 0}, "on_each_pair's_order": {"agree": 3, "disagree": 0}}, "RPBE against r²SCAN": {"on_each_member's_sign": {"agree": 3, "disagree": 0}, "on_each_pair's_order": {"agree": 3, "disagree": 0}, "mean_difference": -0.03, "mean_absolute_difference_as_percent_of_the_mean_size": 0.0, "mean_absolute_difference_in_changes_between_members_as_percent_of_their_mean_size": 12.4}, "PBEsol against r²SCAN": {"on_each_member's_sign": {"agree": 3, "disagree": 0}, "on_each_pair's_order": {"agree": 3, "disagree": 0}, "mean_difference": 0.173, "mean_absolute_difference_as_percent_of_the_mean_size": 0.0, "mean_absolute_difference_in_changes_between_members_as_percent_of_their_mean_size": 14.7}}}, {"quantity": "shift from the substrate's own line, of a surface atom that the species has changed, in eV", "methods_and_checks": ["Plane-wave PAW DFT in VASP 6.6.1, as the difference of total energies with and without a core hole, corrected on a surface for the hole's periodic images. Each functional takes the same structure, which r²SCAN+rVV10 in our DFT code relaxed, mostly from a learned potential's proposal. Each element's binding energies are tied to one measured line, so the functionals' agreement on their size shows little, and it's their changes between members that test them. The runs have a frozen core, and on our test molecules r²SCAN's 2p shifts of Al, Si, P and S were on average 6 to 7% larger than all-electron PySCF's, by up to 0.6 eV, and some metals' were off by as large a share or more. A small shift whose initial- and final-state parts nearly cancel can be off by a larger one. A member with unlike atoms of an element gives the sort that its note names. Unless the quantity names an element, that atom can be of another element from one member to the next, as the one that binds comes first. Outside metals each face has its own zero, its vacuum level, so a change of binding energy between faces includes that of their potentials, and spectra wouldn't show it as it stands. Members can differ in their site and coverage, and their own records have the known errors."], "members": [{"note": "2p3/2 of surface Ti bonded to 8 Si, and to O of the species; its sort is unchecked against measurements", "r²SCAN": 0.86, "RPBE": 0.79, "PBEsol": 0.78}, {"note": "2p3/2 of surface Ti bonded to 6 Si, and to O, Cl and Mo of the species; its sort is unchecked against measurements", "r²SCAN": 0.77, "RPBE": 0.71, "PBEsol": 0.72}, {"note": "2p3/2 of surface Ti bonded to 8 Si, and to Cl of the species; its own record has a doubt; its sort is unchecked against measurements", "RPBE": 0.84, "PBEsol": 0.84}, {"note": "2p3/2 of surface Ti bonded to 8 Si, and to F of the species; its sort is unchecked against measurements", "r²SCAN": 0.94, "RPBE": 0.87, "PBEsol": 0.87}, {"note": "2p3/2 of surface Ti bonded to 6 Si, and to O of the species; its sort is unchecked against measurements", "r²SCAN": 0.42, "RPBE": 0.41, "PBEsol": 0.42}]}]}